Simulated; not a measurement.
{"formula": "BaGa2Ge2O8", "space_group": "P2_1/c", "property": "relaxed structure and ground state", "method": {"name": "r²SCAN+rVV10", "program": "dft", "in_general": "The crystal is relaxed with density functional theory in a plane-wave PAW code, using r²SCAN+rVV10, with spin. That is r²SCAN, a meta-GGA functional, with the nonlocal rVV10 term for dispersion forces. DFT starts from a learned potential's guess (PET-MAD or PET-OMat) where that lies near the starting structure, and from the starting structure too where the guess goes far. A few collinear magnetic orders are tried wherever a moment survives, and the relaxation keeps the starting symmetry unless such an order lowers it. All this is at 0 K, for perfectly ordered crystals, without zero-point energy, spin–orbit coupling or a Hubbard U."}, "values": {"volume_Å3_per_atom": 15.45, "density_g_per_cm3": 4.55, "formation_energy_eV_per_atom": -2.246, "cohesive_energy_eV_per_atom": 5.26, "band_gap_eV": 4.06, "least_direct_gap_eV": 4.06, "magnetic_order": "none"}, "structure": {"cell": {"a": 8.829, "b": 9.895, "c": 9.198, "beta": 90.21}, "sites": [["Ba", "4e", 0.2502, 0.0912, 0.1171], ["Ga", "4e", 0.0745, 0.6933, 0.0581], ["Ga", "4e", 0.4307, 0.0783, 0.734], ["Ge", "4e", 0.0643, 0.0821, 0.7398], ["Ge", "4e", 0.4364, 0.6973, 0.0614], ["O", "4e", -0.0027, 0.0816, 0.2976], ["O", "4e", 0.0622, 0.6312, 0.6228], ["O", "4e", 0.0661, 0.1877, 0.589], ["O", "4e", 0.2441, 0.0937, 0.821], ["O", "4e", 0.2615, 0.6453, -0.0049], ["O", "4e", 0.4256, 0.1856, 0.574], ["O", "4e", 0.4395, 0.6335, 0.6193], ["O", "4e", 0.5025, 0.0942, 0.2939]], "relaxed_in": "r²SCAN+rVV10", "starting_structure": "a measured one from the Crystallography Open Database", "before_relaxation": {"space_group": "P2_1/c", "cell": {"a": 8.77, "b": 9.903, "c": 9.349, "beta": 90.36}, "sites": [["Ba", "4e", 0.2498, 0.0882, 0.1088], ["Ga", "4e", 0.07, 0.6933, 0.0609], ["Ga", "4e", 0.433, 0.0795, 0.7306], ["Ge", "4e", 0.0633, 0.0821, 0.7352], ["Ge", "4e", 0.4376, 0.6963, 0.0633], ["O", "4e", 0.0068, 0.0789, 0.3026], ["O", "4e", 0.058, 0.6343, 0.6239], ["O", "4e", 0.0625, 0.1928, 0.589], ["O", "4e", 0.2442, 0.0867, 0.8146], ["O", "4e", 0.2581, 0.6471, 0.0056], ["O", "4e", 0.4311, 0.1907, 0.5769], ["O", "4e", 0.442, 0.6352, 0.6218], ["O", "4e", 0.4938, 0.0883, 0.301]]}}, "measured": ["Measured at an unlisted temperature: a = 8.770 Å, b = 9.903 Å, c = 9.349 Å and β = 90.36° (Calleri and Gazzoni, Acta Crystallographica B 32, 1196, 1976; COD 2106905). The relaxed volume is 1.0% smaller. In the measured cell, the relaxed fractional coordinates put every atom within 0.12 Å of its measured place."], "notes_on_the_results": {"notes": ["Relaxed BaGa₂Ge₂O₈: space group P2_1/c, 52 atoms in the primitive cell, 15.45 Å³ per atom, 4.55 g/cm³", "Neighbours: Ba has 7 O at 2.72 to 2.79 Å [2 more O at 3.53 to 3.55 Å]. Ga1 and Ga2 have 4 O at 1.81 to 1.85 Å [GaO₄ tetrahedron, angles 100 to 116°]. Ge1 and Ge2 have 4 O at 1.74 to 1.76 Å [GeO₄ tetrahedron, angles 102 to 115°]. O1, O2, O3, O4, O6, O7 and O8 have 1 Ge at 1.74 to 1.76 Å, 1 Ga at 1.82 to 1.85 Å (Ge–O–Ga 121 to 128°) and 1 Ba at 2.72 to 2.79 Å. O5 has 1 Ge at 1.74 Å and 1 Ga at 1.81 Å (Ge–O–Ga 128°). The shortest Ga–Ge distance is 3.14 Å, Ba–Ge 3.52 Å and Ba–Ga 3.55 Å.", "Formation energy: −2.246 eV per atom, from bcc Ba (space group Im-3m), α-Ga (space group Cmce), Ge (space group Fd-3m) and O₂ molecules.", "Magnetism: no moments survive from a start with parallel spins.", "Band gap (r²SCAN+rVV10): 4.06 eV, direct, at Γ."]}, "run_times": {"this_calculation": ["The learned potential PET-MAD, first guess at the structure, which DFT may not use (52 atoms): 20 s on 4 vCPUs (AMD EPYC).", "r²SCAN+rVV10 single point, 2 runs (52 atoms): 43 s (16 k-points, spin-polarised) and 53 s (54 k-points) on 16 vCPUs (Intel Xeon).", "r²SCAN+rVV10 relaxation (52 atoms, 16 k-points, 7 steps): 26 s on 16 vCPUs (AMD EPYC).", "r²SCAN+rVV10 single point with band energies, 2 runs (52 atoms, 16 k-points): 13 s (bands at 5 k-points) and 44 s (bands at 59 k-points) on 16 vCPUs (AMD EPYC).", "Together these used 49 vCPU-minutes."]}}